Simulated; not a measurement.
{"formula": "V3O6(AsO4)", "space_group": "P-4m2", "property": "refractive index and optical absorption", "method": {"name": "r²SCAN+rVV10 by independent particles, moved to HSE06's gap, without excitons, local fields, phonons or spin–orbit coupling", "program": "dft", "known_error": "In our tests on 54 crystals with direct gaps over 1.2 eV, it missed the refractive index measured below the gap by 3% on average, while Abbe numbers were about a quarter too high, and absorption near the edge was often only half the measured."}, "notes": ["Local fields would lower the index and the absorption most for light polarised perpendicular to its layers. In our tests on four layered semiconductors, that index less the one within the layers was 0.2 to 0.6 too high, so a large birefringence may be half the real one, and a small one many times too small or of the wrong sign.", "The onsets share the error of HSE06's gap. In our tests on 25 oxides of early transition metals to which it gave 2 to 4 eV, HSE06 missed the measured gap, mostly an edge of absorption, by 0.4 eV on average, and was usually too wide.", "The remaining notes are on the crystal's structure and ground state.", "The gap in r²SCAN+rVV10 is typically 20 to 30% too narrow, by our tests."], "values": {"refractive_index_at_long_wavelengths": 2.2, "electronic_permittivity": 4.82, "refractive_index_at_589_nm": 2.3, "refractive_index_at_589_nm_by_polarisation": {"across c": 2.36, "along c": 2.18}, "birefringence_at_long_wavelengths": 0.119, "birefringence_at_589_nm": 0.173, "abbe_number": 15, "onset_of_direct_absorption_at_1_per_μm_eV": 3.16, "onset_above_band_gap_eV": 0.13, "onset_of_direct_absorption_at_10_per_μm_eV": 3.98, "direct_absorption_at_589_nm_per_μm": 0, "efficiency_of_an_ideal_solar_cell_0.5_μm_thick_by_direct_absorption_percent": 3.1}, "structure": {"cell": {"a": 6.43, "c": 4.169}, "sites": [["V", "1a", 0, 0, 0], ["V", "2g", 0, 0.5, 0.1358], ["As", "1b", 0.5, 0.5, 0], ["O", "2g", 0, 0.5, 0.7573], ["O", "4j", 0.2169, 0, 0.7646], ["O", "4k", 0.2869, 0.5, 0.2358]], "relaxed_in": "r²SCAN+rVV10", "starting_structure": "a calculated one, made by putting other elements into a structure from the Materials Project or the Crystallography Open Database and relaxing it with the learned potential PET-OMat"}, "ground_state": {"method": "r²SCAN+rVV10", "program": "dft", "energy_above_hull_meV_per_atom": 18, "magnetic_order": "none"}, "notes_on_the_results": {"notes": ["Every transition is moved up by 1.18 eV, which makes the least direct gap 3.03 eV, as in HSE06. That is also its band gap.", "The transition across r²SCAN+rVV10's least direct gap, at Γ, is weak: its Kane energy 2|p|²/m is 0.04 eV, as a mean over polarisations (0.00 across c and 0.11 along c). The first transition at that point whose mean Kane energy is 1 eV or more lies 1.67 eV higher.", "Some polarisation reaches 1 per μm at 3.07 eV, and at 3.20 eV all of them do, a spread of 0.13 eV. By axis, it is first reached at 3.20 eV across c and 3.07 eV along c.", "Up to 10 eV, the mean ε₂, smoothed, has peaks of 6.3 at 4.6 eV, 5.4 at 7.3 eV and 5.4 at 8.4 eV.", "Sunlight (AM1.5G) offers 1.7 mA/cm² above the band gap of 3.03 eV, of which a film 500 nm thick on a mirror, with no reflection at its front, absorbs 1.2. With only the radiative loss of a perfect absorber with that gap, a film's efficiency would be 3.1%."]}, "run_times": {"this_property": ["HSE06 single point with band energies (14 atoms, 54 k-points, bands at 4 k-points): 21 s on 16 vCPUs (AMD EPYC).", "r²SCAN+rVV10 single point with independent-particle optics, 2 runs (14 atoms, 90 k-points): 21 s (1 k-point for the optics, 35 empty bands) and 2.7 min (55 empty bands) on 4 vCPUs (AMD EPYC).", "Together these used 18 vCPU-minutes."]}}